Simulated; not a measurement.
{"formula": "Mn5SnBr12", "space_group": "C2/m", "property": "relaxed structure and formation energy", "method": {"name": "r²SCAN+U+rVV10 (U = 1.7 eV on Mn)", "program": "dft", "known_error": "On oxides and halides with a U in our tests, it missed measured formation enthalpies by 0.03 eV per atom and volumes by 2% on average. Its competing phases and elements may have used any of our builds. Put on one zero, their energies agreed within 0.13 meV per atom in nine of ten, but about one magnetic run in fifty ended in another state."}, "notes": ["A learned potential took the relaxation's first steps, and DFT finished it. No distortion of lower symmetry was looked for, except any that an order of spins or orbitals brings, so the crystal may be unstable against one.", "The values with spin–orbit coupling rest on a further run, with no atom moved and the spins started along c. All the others leave it out.", "The hull is built from a list of measured and predicted phases of these elements, in the same method. Most of those were relaxed by a learned potential and then loosely by DFT, which in a few left the potential's cell as it was.", "The energies of the metals with a U, and of O₂, F₂ and Cl₂, each have a shift that is fitted to measured formation enthalpies.", "A label such as Mn1 counts that element's sites, in the structure's order.", "Our list of phases has no other structure of this formula, so none was compared.", "In our tests on five chlorides and bromides, the gap in r²SCAN with a U was up to 1.5 eV too narrow.", "r²SCAN+U+rVV10 can choose the wrong magnetic order, or give one to a crystal that really has none."], "caution": "Some of these results are doubtful; see the notes after them.", "structure": {"cell": {"a": 6.822, "b": 11.816, "c": 12.721, "beta": 100.3}, "sites": [["Mn", "2a", 0, 0, 0], ["Mn", "4g", 0, 0.3337, 0], ["Mn", "4h", 0, 0.1667, 0.5], ["Sn", "2d", 0, 0.5, 0.5], ["Br", "4i", 0.179, 0, 0.6269], ["Br", "4i", 0.3737, 0, 0.1198], ["Br", "8j", 0.1276, 0.1664, 0.8821], ["Br", "8j", 0.224, 0.3183, 0.627]], "relaxed_in": "r²SCAN+U+rVV10 (U = 1.7 eV on Mn)", "before_relaxation": {"source": "a calculated one from the Alexandria database", "space_group": "C2/m", "cell": {"a": 6.875, "b": 11.917, "c": 14.041, "beta": 90.13}, "sites": [["Mn", "2a", 0, 0, 0], ["Mn", "4g", 0, 0.3333, 0], ["Mn", "4h", 0, 0.1666, 0.5], ["Sn", "2d", 0, 0.5, 0.5], ["Br", "4i", 0.1344, 0, 0.6128], ["Br", "4i", 0.3339, 0, 0.1052], ["Br", "8j", 0.1664, 0.1666, 0.895], ["Br", "8j", 0.1836, 0.317, 0.6127]]}}, "values": {"formation_energy_eV_per_atom": -1.171, "energy_above_hull_meV_per_atom": 17, "band_gap_eV": 2.96, "density_g_per_cm3": 4.45, "volume_Å3_per_atom": 28.02, "magnetic_order": "ferrimagnetic", "kind_of_order_is_decided_in_this_method": false, "net_moment_μB_per_formula_unit": 5.0, "formation_energy_with_spin_orbit_eV_per_atom": -1.165, "band_gap_with_spin_orbit_eV": 2.94, "dimensions_of_bonding": 2, "is_polar": false, "nearest_neighbours_Å": {"Mn–Br": 2.7, "Sn–Br": 2.94}, "neighbours": {"Mn1, Mn2 and Mn3": "6 Br at 2.70 to 2.73 Å [MnBr₆ octahedron, angles 86 to 97°]", "Sn": "6 Br at 2.94 Å [SnBr₆ octahedron, angles 86 to 94°]", "Br1 and Br4": "2 Mn at 2.70 Å and 1 Sn at 2.94 Å", "Br2 and Br3": "3 Mn at 2.71 to 2.73 Å"}, "shortest_distances_of_other_pairs_Å": {"Mn–Mn": 3.93, "Mn–Sn": 3.94}, "lowest_mixture_of_other_formulas": [{"formula": "MnBr2", "space_group": "P-3m1", "share_of_atoms": 0.833, "formation_energy_eV_per_atom": -1.259, "structure_is_from": "the Materials Project"}, {"formula": "SnBr2", "space_group": "Pnma", "share_of_atoms": 0.167, "formation_energy_eV_per_atom": -0.832, "structure_is_from": "the Materials Project"}], "energy_above_that_mixture_meV_per_atom": 17}, "notes_on_the_results": {"notes": ["Through their 6 Br, Mn1 and Mn2 each share edges with 6 Mn. Through its 6 Br, Mn3 shares edges with 3 Mn and 3 Sn. Through its 6 Br, Sn shares edges with 6 Mn.", "The strongest bonds, judged by their lengths, form layers, and the shortest contact between those is Br–Br at 3.86 Å.", "The formation energy is relative to Mn's fitted energy, grey Sn and solid Br₂.", "The magnetic order is undecided, since the lowest states are too close to rank with confidence.", "Occupations of the d shells' natural orbitals, out of 1 for each spin, with U = 1.7 eV on Mn: Mn1, majority 1.00 × 5 and minority 0.10 × 2, 0.02 × 3; Mn2, majority 1.00 × 5 and minority 0.10 × 2, 0.02 × 3; Mn3, majority 1.00 × 5 and minority 0.10 × 2, 0.02 × 3.", "Whether the band gap is direct is left open, since the calculated cell is nearly 3 copies of a smaller one, whose bands it folds together."]}, "run_times": {"relaxation_and_ground_state": ["The learned potential PET-OMat, first guess at the structure, which DFT may not use (18 atoms): 9 s on 4 vCPUs (Intel Xeon).", "r²SCAN+U+rVV10 single point, 42 runs (spin-polarised): from 7 s (18 atoms, 16 k-points) to 28 s (72 atoms, 8 k-points, light settings) on 16 vCPUs (Intel Xeon), summing to 10 min.", "r²SCAN+U+rVV10 relaxation, 6 runs (spin-polarised): from 11 s (18 atoms, 24 k-points, 2 steps) to 57 s (18 atoms, 105 k-points, 2 steps) on 16 vCPUs (Intel Xeon), summing to 3.3 min.", "r²SCAN+U+rVV10 single point with band energies, 4 runs (18 atoms, spin-polarised): from 18 s (12 k-points, bands at 16 k-points) to 41 s (96 k-points, bands at 55 k-points) on 16 vCPUs (Intel Xeon), summing to 2.0 min.", "r²SCAN+U+rVV10+SOC single point with band energies (18 atoms, 12 k-points, bands at 16 k-points): 37 s on 16 vCPUs (Intel Xeon).", "Together these used 4.4 vCPU-hours."]}}